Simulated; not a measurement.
{"formula": "Ta2O5", "space_group": "C2/m", "property": "band gap under pressure", "method": {"name": "r²SCAN, from cells of slightly less and more volume with the shape and atoms relaxed, at 0 K", "program": "dft", "known_error": "In our tests of r²SCAN on nine mostly stiff crystals without moments, the gap's dE/d ln V was on average 1.0 eV from the measured one and its dE/dP 7 meV per GPa, though a soft crystal's error per GPa can be many times that."}, "notes": ["The slopes leave out spin–orbit coupling, which can change them.", "The remaining notes are on the crystal's structure and ground state.", "The gap in r²SCAN is typically 20 to 30% too narrow, by our tests."], "caution": "Some of these results are doubtful; see the notes after them.", "values": {"gap_slope_with_pressure_meV_per_GPa": null, "gap_slope_with_log_volume_eV": null, "least_direct_gap_slope_with_log_volume_eV": 4.52, "hydrostatic_bulk_modulus_GPa": 214}, "structure": {"cell": {"a": 12.996, "b": 3.836, "c": 3.879, "beta": 90.36}, "sites": [["Ta", "4i", 0.1459, 0, 0.0296], ["O", "2a", 0, 0, 0], ["O", "4i", 0.1491, 0, 0.5081], ["O", "4i", 0.3148, 0, 0.9983]], "relaxed_in": "r²SCAN", "starting_structure": "a calculated one from the Open Quantum Materials Database"}, "ground_state": {"method": "r²SCAN", "program": "dft", "energy_above_hull_meV_per_atom": 14, "band_gap_eV": 2.84, "band_gap_with_spin_orbit_eV": 2.81, "magnetic_order": "none"}, "notes_on_the_results": {"notes": ["With 2% less and more volume (steps of 0.02 in ln V), and the shape and atoms relaxed, the pressure changes by +4.58 and −3.99 GPa, which is a bulk modulus of 214 GPa. Each 1% of volume changes a by 0.27%, b by 0.33% and c by 0.40%, and the angles too.", "The r²SCAN gap changes by −28 meV when squeezed and by +38 meV when stretched. Those make no single slope. The squeezed side alone gives a dE/d ln V of 1.42 eV and the stretched side 1.88, and neither counts as a result.", "The least direct gap changes by −97 meV when squeezed and by +84 meV when stretched, so its dE/d ln V is 4.52 eV and its dE/dP is −21.1 meV per GPa.", "The remaining notes are on the crystal's structure and ground state.", "The crystal lies 14 meV per atom above another structure of this formula, one built by analogy with a form of Nb₂O₅, in space group C2/c."]}, "run_times": {"this_property": ["r²SCAN relaxation in a fixed cell, 9 runs (7 atoms, 400 k-points): from 7 s (3 steps) to 11 s (5 steps) on 16 vCPUs (AMD EPYC), summing to 82 s.", "r²SCAN single point with band energies, 3 runs (7 atoms, 100 k-points): from 5 s (bands at 94 k-points) to 5 s (bands at 75 k-points) on 4 vCPUs (AMD EPYC), summing to 15 s.", "Together these used 23 vCPU-minutes."]}}